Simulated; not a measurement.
{"formula": "FeGeOSe", "space_group": "Pca2_1", "property": "magnetic ground state among collinear orders", "method": {"name": "r²SCAN", "program": "dft", "known_error": "On insulators without a U in our tests, it told rightly whether a magnet has a net moment or is an antiferromagnet in 124 of 135, missed measured ordered moments by 0.4 μB on average, and gave an order to 9 of 22 that really have none. Its competing phases and elements may have used any of our builds. Put on one zero, their energies agreed within 0.13 meV per atom in nine of ten, but about one magnetic run in fifty ended in another state."}, "notes": ["The moments are spins alone, and a site's is that within a sphere whose radius is about 0.4 of its atom's shortest bond."], "caution": "Some of these results are doubtful; see the notes after them.", "structure": {"cell": {"a": 8.091, "b": 7.036, "c": 5.373}, "sites": [["Fe", "4a", 0.0876, 0.1496, 0], ["Ge", "4a", 0.1088, 0.6089, 0.1415], ["O", "4a", 0.0233, 0.4112, 0.9421], ["Se", "4a", 0.0978, 0.1329, 0.4741]], "relaxed_in": "r²SCAN", "starting_structure": "a calculated one from the Open Quantum Materials Database"}, "values": {"magnetic_order": "antiferromagnetic", "kind_of_order_is_decided_in_this_method": true, "net_moment_μB_per_formula_unit": 0.0, "site_moments_μB": {"Fe": [3.08, -3.08], "O": [0.07, -0.07]}, "list_of_orders": [{"order": "the ground state's order (spins opposed in half of the Fe–Fe pairs at 3.70 Å, all at 4.58 Å, all at 5.46 Å, none at 6.38 Å and all at 7.01 Å)", "energy_meV_per_magnetic_atom": -94}, {"order": "spins opposed in half of the Fe–Fe pairs at 3.70 Å, all at 4.58 Å, all at 5.46 Å, all at 6.38 Å and none at 7.01 Å", "energy_meV_per_magnetic_atom": -93}, {"order": "spins opposed in half of the Fe–Fe pairs at 3.70 Å, half at 4.58 Å, all at 5.46 Å, half at 6.38 Å and all at 7.01 Å", "energy_meV_per_magnetic_atom": -78}, {"order": "spins opposed in half of the Fe–Fe pairs at 3.70 Å, half at 4.58 Å, all at 5.46 Å, half at 6.38 Å and none at 7.01 Å", "energy_meV_per_magnetic_atom": -76}, {"order": "parallel spins", "energy_meV_per_magnetic_atom": 0}]}, "ground_state": {"method": "r²SCAN", "program": "dft", "energy_above_hull_meV_per_atom": 215}, "notes_on_the_results": {"notes": ["By their coarse meshes of k-points, the list's energies can be several meV off.", "Spins are opposed in half of the Fe–Fe pairs at 3.70 Å and in half at 3.76 Å. The pairs that Se bridges at over 140° are Fe–Se–Fe at 5.37 Å (174°), all opposed.", "This is the lowest state found from 16 collinear starts. The list's distances and energies, per Fe, are from rougher runs with fewer k-points, on the structure relaxed from parallel spins. With the two compared states relaxed and with the full k-points, this state lies 104 meV per Fe below parallel spins. The list leaves out further states, from −63 up.", "In its magnetic order, a distortion shifts atoms by up to 0.02 Å, which is averaged out in the structure that is given.", "Without a U, the gap in r²SCAN of a compound with moments on an open d shell can be several times too narrow."]}}